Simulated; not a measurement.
{"formula": "La3BO3N2", "space_group": "Pnma", "property": "point defect", "of": {"defect": "C on O's site", "site": ["O", "4c", 0.4032, 0.25, 0.4211]}, "method": {"name": "DD-RSH-CAM supercell at one k-point, with the atoms held where r²SCAN left them after a search in PBEsol, and corrected for its size", "program": "VASP 6.6.1, with our DFT code for the band gap and the permittivities, and pydefect 0.10.1 for the correction", "known_error": "Four deep acceptors' levels were 0.4 to 1.2 eV deeper than measured."}, "notes": ["Only the nearest neighbours are listed, so longer bonds may be left out.", "The remaining notes are on the crystal's structure and ground state.", "The gap in r²SCAN is typically 20 to 30% too narrow, by our tests."], "caution": "Some of these results are doubtful; see the notes after them.", "structure": {"cell": {"a": 12.721, "b": 3.706, "c": 11.029}, "sites": [["La", "4c", 0.1146, 0.25, 0.1101], ["La", "4c", 0.1275, 0.25, 0.7253], ["La", "4c", 0.3844, 0.25, 0.9172], ["B", "4c", 0.2902, 0.25, 0.4181], ["O", "4c", 0.4032, 0.25, 0.4211], ["O", "4c", 0.4464, 0.25, 0.7102], ["O", "4c", 0.4668, 0.25, 0.1102], ["N", "4c", 0.2329, 0.25, 0.5319], ["N", "4c", 0.2384, 0.25, 0.3002]], "relaxed_in": "r²SCAN", "starting_structure": "a calculated one from the Materials Project"}, "values": {"host_band_gap_eV": 2.69, "stable_charges": [2, 1, 0, -1, -2], "transition_levels": [{"charges": "+2/+1", "above_valence_band_eV": 1.18, "below_conduction_band_eV": 1.51}, {"charges": "+1/0", "above_valence_band_eV": 1.87, "below_conduction_band_eV": 0.82}, {"charges": "0/-1", "above_valence_band_eV": 1.9, "below_conduction_band_eV": 0.79}, {"charges": "-1/-2", "above_valence_band_eV": 2.42, "below_conduction_band_eV": 0.27}]}, "ground_state": {"method": "r²SCAN", "program": "our DFT code", "energy_above_hull_meV_per_atom": 7, "magnetic_order": "none"}, "notes_on_the_results": {"notes": ["Charges from +2 to −2 were calculated, in a supercell of 108 atoms whose images lie 11.0 Å apart. There, at one mean-value k-point, away from Γ, VASP relaxed 17 defect structures with PBEsol, and then, with r²SCAN, the best at each charge that the defect held. A relaxation stops, often at its first step in the second functional, once it is predicted to gain under 4 meV more in the first or 8 meV in the second, and that gain is counted. One that runs out of steps may have up to 50 meV left. The size correction (after Kumagai and Oba) uses a static permittivity of 23 to 28 by axis. Of three sites it is on the one that is lowest at a charge of −2, by 1.24 and 2.26 eV in PBEsol. Its other charges were started only there, and on another site its levels may differ.", "VASP then ran DD-RSH-CAM on five of the defect's structures and on the perfect cell, with the atoms held. Those are the states that were stable in r²SCAN or might become so, and the hybrid hasn't tested any other charge. The valence-band top is the perfect cell's highest level, moved by r²SCAN's step from its k-point to the true top, and the gap of 2.7 eV is DD-RSH-CAM's by our DFT code. DD-RSH-CAM's share of exact exchange falls from 100% at short range to 19% at long range, which is the inverse of the crystal's electronic permittivity, and is half way between at 0.3 Å.", "As the Fermi level rises through the gap, the defect's charge goes from +2 to +1, then 0, then −1, then −2. (+2/+1) lies 1.18 eV above the valence-band top and 1.51 eV below the conduction-band bottom. (+1/0) lies 1.87 eV above the valence-band top and 0.82 eV below the conduction-band bottom. (0/−1) lies 1.90 eV above the valence-band top and 0.79 eV below the conduction-band bottom. (−1/−2) lies 2.42 eV above the valence-band top and 0.27 eV below the conduction-band bottom.", "Counting from the valence-band top, the study from r²SCAN's energies, in HSE06's gap of 2.1 eV, has (+2/+1) at 0.62 eV; (+1/0) at 1.34 eV; (0/−1) at 1.40 eV; (−1/−2) at 1.98 eV. That puts (+2/+1) 1.53 eV, (+1/0) 0.81 eV, (0/−1) 0.74 eV and (−1/−2) 0.16 eV below HSE06's conduction-band bottom.", "At a charge of −2, it has 1 B at 1.53 Å, where O had 1 B at 1.44 Å. At a charge of −1, with one unpaired electron and 60% of the atoms' spin on one C, it has 1 B at 1.52 Å, where O had 1 B at 1.44 Å. At a charge of 0, it has 1 B at 1.48 Å, where O had 1 B at 1.44 Å, and lies 0.3 Å off the site. At a charge of +1, with one unpaired electron and 76% of the atoms' spin on one C and one N, it has 1 B at 1.50 Å and 1 N at 1.58 Å, where O had 1 B at 1.44 Å, and lies 0.4 Å off the site. At a charge of +2, it has 1 N at 1.38 Å and 1 B at 1.51 Å, where O had 1 B at 1.44 Å, and lies 0.4 Å off the site, and one N atom has moved 0.7 Å towards the defect's site.", "Much of the conduction-band bottom lies on La, whose 4f levels r²SCAN misplaces, so the defect's levels are less sure than usual. That near the conduction-band bottom, and at so high a charge, (−1/−2) may not lie in the gap at all, given the error of the correction for the cell's size.", "The charge 0 is stable by only 0.01 eV, which is within this method's error, so it may not be stable at all. In our tests on nine oxides of Zn, Cd or main-group metals, DD-RSH-CAM's gap was always wider than the measured one, by 0.7 eV on average. So this gap may be too wide, and levels may lie nearer one edge or both than is given."]}, "run_times": {"this_property": ["Our DFT code, r²SCAN DFPT permittivity and Born charges with their ground state (36 atoms, 60 k-points, further k-points of its own for the field's response): 4.1 min on 16 vCPUs (AMD EPYC).", "Our DFT code, RPA@r²SCAN dielectric matrix at one q-point with its ground state (36 atoms, 3 k-points, 2,169 empty bands, 100 eV screening cutoff): 3.7 min on 16 vCPUs (Intel Xeon).", "Our DFT code, DD-RSH-CAM single point (36 atoms, 32 k-points): 3.7 min on 32 vCPUs (Intel Xeon).", "Our DFT code, r²SCAN single point (36 atoms, 20 k-points): 28 s on 4 vCPUs (AMD EPYC).", "Our DFT code, HSE06 single point (36 atoms, 32 k-points): 4.6 min on 32 vCPUs (AMD EPYC).", "Our DFT code, r²SCAN single point with band energies (36 atoms, 48 k-points, bands at 4 k-points): 15 s on 16 vCPUs (AMD EPYC).", "Our DFT code, r²SCAN DFPT Γ-point phonons, permittivity and Born charges with their ground state (36 atoms, 60 k-points, further k-points of its own for the field's response): 5.7 min on 16 vCPUs (AMD EPYC).", "pydefect, finite-size charge corrections, 22 runs: 1 to 5 s each on 4 vCPUs, summing to 64 s.", "Its runs, timed or not, include those on the perfect crystal, and the semilocal search for the defect's structures."]}}